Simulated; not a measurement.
{"formula": "Zn2In2O5", "space_group": "P6_3/mmc", "property": "electric field gradients and quadrupole couplings", "method": {"name": "r²SCAN", "program": "dft", "known_error": "In our tests on 74 crystals, 83 quadrupole couplings of various elements lay typically 10% from the measured ones, and within 25% four times in five, though small ones can be far off."}, "notes": ["The gradients are for atoms at rest. Vzz is the tensor's principal value of largest size. A coupling is the size of eQVzz/h, for the isotope's tabulated quadrupole moment Q (Stone, IAEA, INDC(NDS)-0833, 2021). A site's number counts its element's sites in the structure's order.", "Spin–orbit coupling is left out, which can move the gradients at and beside In. In our tests it moved some heavy elements' by next to nothing, and Bi's in Bi₂Se₃ by over half.", "The remaining notes are on the crystal's structure and ground state.", "The gap of an oxide of Zn, Cd, In or tetravalent Sn in r²SCAN is often half the real one."], "structure": {"cell": {"a": 3.43, "c": 22.791}, "sites": [["Zn", "4f", "1/3", "2/3", 0.6307], ["In", "2a", 0, 0, 0], ["In", "2c", "1/3", "2/3", 0.25], ["O", "2d", "1/3", "2/3", 0.75], ["O", "4f", "1/3", "2/3", 0.1544], ["O", "4f", "1/3", "2/3", 0.5449]], "relaxed_in": "r²SCAN", "starting_structure": "a calculated one from the Materials Project"}, "values": {"sites": {"Zn": {"Vzz_1e21_V_per_m2": -1.54, "asymmetry": 0.0, "isotope": "67Zn", "quadrupole_coupling_size_MHz": 4.54, "highest_NQR_line_MHz": 1.36}, "In1": {"Vzz_1e21_V_per_m2": 9.82, "asymmetry": 0.0, "Vzz_axis": "along c", "isotope": "115In", "quadrupole_coupling_size_MHz": 183, "highest_NQR_line_MHz": 30.6}, "In2": {"Vzz_1e21_V_per_m2": 1.8, "asymmetry": 0.0, "Vzz_axis": "along c (towards a neighbouring O)", "isotope": "115In", "quadrupole_coupling_size_MHz": 33.5, "highest_NQR_line_MHz": 5.59}, "O1": {"Vzz_1e21_V_per_m2": -7.86, "asymmetry": 0.0, "isotope": "17O", "quadrupole_coupling_size_MHz": 4.86, "highest_NQR_line_MHz": 1.46}, "O2": {"Vzz_1e21_V_per_m2": -1.38, "asymmetry": 0.0, "isotope": "17O", "quadrupole_coupling_size_MHz": 0.856, "highest_NQR_line_MHz": 0.257}, "O3": {"Vzz_1e21_V_per_m2": -0.23, "asymmetry": 0.0, "isotope": "17O", "quadrupole_coupling_size_MHz": 0.141, "highest_NQR_line_MHz": 0.042}}}, "ground_state": {"method": "r²SCAN", "program": "dft", "energy_above_hull_meV_per_atom": 97, "magnetic_order": "none"}, "notes_on_the_results": {"notes": ["By Löwdin's projections, In1's p orbital along the axis of Vzz holds 0.40 electrons, and the two across it 0.39 each on average; In2's p orbital along the axis of Vzz holds 0.44 electrons, and the two across it 0.41 each on average. These counts move charge from anions to cations, so they compare only between sites with like neighbours, and to about 0.03 electron. In our tests an imbalance of under 0.2 electron followed the gradient poorly.", "The remaining notes are on the crystal's structure and ground state.", "The crystal's relaxation began in space group P6_3mc with 18 atoms in the primitive cell, and ended within 0.03 Å of the higher symmetry of space group P6_3/mmc."]}, "run_times": {"this_property": ["r²SCAN single point with electric field gradients (18 atoms, 242 k-points): 17 s on 4 vCPUs (AMD EPYC).", "r²SCAN single point (18 atoms, 242 k-points): 23 s on 4 vCPUs (AMD EPYC).", "Together these used 2.7 vCPU-minutes."]}}